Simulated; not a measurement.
{"material": "amorphous SiO₂/largely crystalline HfO₂ with an oxide layer of 50% B and 50% Sr", "family": "dipole layers between amorphous silica and largely crystalline hafnia", "design": {"dopant": "B", "codopant": "Sr", "share": 50}, "added_cations_1e14_per_cm2": {"B": 3.63, "Sr": 3.63}, "method": "Learned potentials made this structure. NEP89 quenched the two films, and PET-MAD relaxed them, and then, with every mass set to 25 u, melted the middle of the stack at 5000 K, held it at 3200 K for 4.5 ps, cooled it to 1400 K in 9 ps and then to 100 K, and relaxed it. r²SCAN at 500 eV (PAW, Γ point, dipole correction) then relaxed it for up to 12 steps, towards 0.12 eV/Å. Atoms tagged 0 stayed where the potentials put them, and those tagged 2 moved as one body. The undoped stacks' and crystalline oxides' values were calculated beforehand in the DFT code, with the same PAW files. A threshold shift is the vacuum step of a blank, which is the same stack with a layer of HfO₂, less this stack's.", "check_against_measurements": "This method missed its check: for six elements, differences between mean shifts were 0.32 V off, where 0.25 was allowed and predicting no change gives 0.44. That supports a large change's direction, and not its size. The other quantities are unchecked. No measured shift was compared for B. Measured with Sr alone, in other stacks: the most negative of five caps of unknown dose (Kirsch et al., Applied Physics Letters, 2008), whose shifts were 0.25 to 0.6 V in size (Sivasubramani et al., VLSI Symposium 2007).", "limits": "There is no silicon channel, gate metal or fixed charge, and the layer was put at the interface by hand. The potentials have no explicit long-range electrostatics. PET-MAD's energies favour large dipoles more than r²SCAN's do, so it probably exaggerates differences between layers. The slab's free faces can set its gap. The melt's height is fixed by an assumed volume for each oxide, which the added thickness mostly repeats.", "note": "This is one small glass. Its step scatters from glass to glass by 0.6 to 1.2 V, depending on the layer, so only the mean of many is a prediction. A state's shares are as the DFT code divides it among the atoms, and another division would give other shares.", "zero_of_the_shifts": "The blank only adds HfO₂ to HfO₂, which should shift nothing, yet its vacuum step lies 0.26 ± 0.05 V from that of the stack with no layer, for an unknown cause. So the zero of these shifts is unsure by about that much, and those from the blank were mostly more negative than the measured ones.", "threshold_shift_of_all_cells_V": {"mean": -0.779, "standard_error": 0.09, "cells": 127, "mean_from_the_stack_with_no_layer": -0.516}, "r2SCAN": {"vacuum_step_hafnia_less_silica_eV": -0.3, "slab_gap_eV": 3.729, "highest_filled_state_shares": {"O": 0.95, "Si": 0.0, "Hf": 0.02, "Sr": 0.01, "B": 0.02}, "lowest_empty_state_shares": {"O": 0.62, "Si": 0.35, "Hf": 0.0, "Sr": 0.02, "B": 0.01}, "threshold_shift_V": -1.224, "largest_force_left_eV_per_angstrom": 0.13, "dopants": {"B": {"effective_coordination_number": 3.21, "oxygen_bond_angstrom": 1.397, "share_of_its_oxygens_on_Si": 0.08, "share_of_its_oxygens_on_Hf": 0.75}, "Sr": {"effective_coordination_number": 5.27, "oxygen_bond_angstrom": 2.532, "share_of_its_oxygens_on_Si": 0.44, "share_of_its_oxygens_on_Hf": 0.67}}, "Si_O_Si_bridges": 43, "oxygens_on_one_Si": 10, "O_O_bonds": 0}, "structure_from_the_learned_potentials": {"cell_angstrom": [10.5, 10.5, 29.0], "elements": "O Si Si O O O Si O O O O Si O Si Si O Si Si O O O Si Si O O O O O O O O O Si O O O Si Si O O O Si O O O O Si O Si O Si O O O O Si O O Si Si O O Si Si O O Si O Si O O O Hf O O Hf O O Hf O O O Hf Hf Hf O O Hf O O Hf O O Hf O O O Hf O O O O O O Hf Hf O O O O O O O O O O O Hf Hf O O O O O O Hf Hf O O Hf O O Hf Hf Hf O O O O Hf O Hf Hf Hf O O O O Sr O Sr Sr Sr O B O B O O B B O", "tags": "110111100111101011111011101101111001010000000011000001100111110010010000122122112221122122111222111111122111211212221221112122122211222221111221111111111111111111", "positions_angstrom": [[1.49, 2.674, 9.901], [1.766, 8.161, 9.458], [0.545, 3.571, 8.913], [1.653, 1.052, 11.917], [0.006, 4.738, 9.952], [9.439, 9.313, 17.566], [5.185, 2.004, 11.647], [4.433, 6.752, 5.326], [5.133, 9.379, 5.822], [9.366, 9.605, 10.829], [4.86, 5.47, 9.57], [9.432, 5.529, 10.871], [7.545, 0.26, 16.26], [8.955, 9.348, 6.963], [4.846, 9.664, 12.291], [5.259, 4.156, 5.382], [10.172, 8.3, 11.393], [3.732, 7.725, 19.104], [2.215, 9.481, 10.283], [5.443, 1.522, 10.118], [8.756, 4.257, 11.678], [8.358, 6.497, 8.217], [1.947, 9.96, 11.814], [7.708, 3.311, 15.188], [3.72, 2.711, 11.602], [4.256, 7.725, 7.764], [8.61, 6.451, 9.809], [9.636, 6.816, 12.012], [6.817, 6.023, 8.14], [5.202, 0.733, 12.647], [7.299, 8.145, 16.472], [5.598, 8.666, 13.245], [5.717, 0.037, 9.56], [9.848, 2.943, 7.939], [9.446, 10.3, 8.177], [0.727, 9.022, 12.43], [4.066, 5.213, 5.76], [2.077, 2.594, 11.473], [5.896, 3.523, 7.793], [5.955, 1.586, 5.867], [10.474, 4.151, 5.65], [6.244, 3.152, 6.247], [1.408, 8.662, 8.0], [2.59, 8.597, 5.759], [10.284, 9.016, 6.038], [8.441, 7.936, 7.537], [7.825, 3.086, 10.961], [8.6, 1.702, 10.353], [6.064, 0.06, 6.481], [7.864, 3.404, 6.06], [1.165, 8.214, 6.467], [2.559, 4.74, 5.313], [1.379, 4.453, 7.816], [7.253, 10.082, 9.572], [6.117, 5.442, 17.884], [1.242, 4.994, 6.264], [0.971, 6.608, 6.296], [2.666, 6.819, 9.486], [8.391, 9.367, 16.242], [8.746, 0.127, 9.701], [4.998, 9.524, 10.632], [7.196, 3.994, 9.793], [9.262, 3.897, 6.725], [3.867, 6.323, 8.553], [3.241, 9.578, 12.68], [5.434, 0.229, 7.981], [4.122, 8.143, 6.166], [0.41, 7.649, 10.128], [6.134, 4.733, 8.854], [9.126, 5.378, 7.366], [7.634, 10.082, 6.324], [3.843, 5.244, 7.36], [3.768, 1.978, 18.088], [5.569, 7.573, 21.87], [5.567, 10.296, 21.677], [2.233, 6.194, 15.762], [9.068, 7.573, 21.869], [7.32, 5.087, 23.632], [0.338, 2.206, 18.261], [7.001, 0.997, 20.062], [9.071, 10.296, 21.678], [0.318, 2.646, 23.682], [9.068, 3.794, 23.259], [9.24, 4.822, 19.496], [8.222, 2.176, 16.659], [3.817, 5.087, 23.632], [9.066, 2.322, 21.869], [2.051, 10.069, 19.599], [3.817, 7.895, 23.684], [7.318, 2.645, 23.687], [9.074, 10.072, 19.533], [8.731, 1.441, 18.693], [0.388, 6.169, 19.965], [9.07, 9.043, 23.26], [0.319, 7.895, 23.683], [0.319, 10.338, 23.634], [2.936, 5.513, 12.828], [2.138, 4.692, 19.439], [7.192, 5.486, 14.341], [3.459, 7.632, 15.383], [7.323, 6.036, 20.046], [2.393, 8.307, 18.357], [0.388, 0.907, 19.951], [0.317, 5.088, 23.632], [2.069, 3.793, 23.258], [7.087, 7.125, 18.24], [4.888, 0.225, 17.838], [0.265, 8.917, 19.647], [7.318, 10.336, 23.634], [0.388, 3.651, 19.829], [9.049, 6.448, 18.11], [9.07, 5.047, 21.674], [10.142, 1.525, 16.456], [2.069, 10.296, 21.677], [5.569, 5.047, 21.676], [5.569, 2.322, 21.871], [9.243, 9.079, 14.932], [5.569, 3.794, 23.259], [7.318, 6.458, 22.158], [2.065, 3.188, 18.004], [9.344, 3.674, 17.78], [7.356, 8.947, 19.403], [2.069, 2.322, 21.869], [3.625, 4.765, 15.739], [3.818, 2.646, 23.685], [3.818, 1.207, 22.16], [5.954, 4.389, 19.508], [7.319, 7.895, 23.686], [2.067, 5.047, 21.676], [2.068, 9.043, 23.26], [1.777, 5.835, 17.814], [3.653, 6.301, 19.873], [0.317, 6.457, 22.158], [5.569, 9.044, 23.26], [0.317, 1.207, 22.159], [2.068, 7.574, 21.867], [3.818, 10.337, 23.635], [3.823, 8.937, 20.204], [2.032, 0.667, 17.888], [0.379, 7.388, 18.214], [5.137, 8.022, 18.338], [7.317, 1.208, 22.16], [3.818, 6.458, 22.158], [5.512, 10.006, 19.544], [1.416, 3.671, 12.478], [5.469, 3.896, 14.61], [4.373, 2.572, 16.294], [1.068, 5.319, 14.27], [9.326, 6.532, 14.63], [4.074, 3.666, 19.37], [5.197, 9.365, 15.754], [0.852, 9.909, 15.662], [4.937, 6.304, 13.672], [7.698, 3.375, 19.988], [4.48, 3.727, 15.582], [6.6, 2.542, 18.174], [1.85, 4.863, 13.175], [0.628, 7.463, 16.211], [6.573, 2.814, 11.981], [7.481, 2.111, 19.239], [6.833, 4.251, 14.707], [3.759, 0.964, 20.017]]}, "structure_after_r2SCAN": {"cell_angstrom": [10.5, 10.5, 29.0], "elements": "O Si Si O O O Si O O O O Si O Si Si O Si Si O O O Si Si O O O O O O O O O Si O O O Si Si O O O Si O O O O Si O Si O Si O O O O Si O O Si Si O O Si Si O O Si O Si O O O Hf O O Hf O O Hf O O O Hf Hf Hf O O Hf O O Hf O O Hf O O O Hf O O O O O O Hf Hf O O O O O O O O O O O Hf Hf O O O O O O Hf Hf O O Hf O O Hf Hf Hf O O O O Hf O Hf Hf Hf O O O O Sr O Sr Sr Sr O B O B O O B B O", "tags": "110111100111101011111011101101111001010000000011000001100111110010010000122122112221122122111222111111122111211212221221112122122211222221111221111111111111111111", "positions_angstrom": [[1.529, 2.588, 9.769], [1.726, 8.086, 9.436], [0.545, 3.571, 8.913], [1.685, 0.892, 11.768], [0.048, 4.718, 9.966], [9.332, 8.8, 17.03], [5.212, 1.889, 11.676], [4.433, 6.752, 5.326], [5.133, 9.379, 5.822], [9.363, 9.569, 10.856], [4.863, 5.482, 9.582], [9.438, 5.486, 10.859], [7.433, -0.287, 15.708], [8.955, 9.348, 6.963], [4.877, 9.5, 12.152], [5.259, 4.156, 5.382], [10.139, 8.242, 11.432], [3.667, 7.081, 18.615], [2.286, 9.34, 10.262], [5.456, 1.467, 10.122], [8.77, 4.2, 11.641], [8.358, 6.497, 8.217], [2.005, 9.823, 11.769], [7.448, 2.84, 14.781], [3.722, 2.58, 11.577], [4.256, 7.725, 7.764], [8.612, 6.404, 9.802], [9.648, 6.731, 12.001], [6.817, 6.023, 8.14], [5.282, 0.541, 12.569], [7.241, 7.577, 15.972], [5.601, 8.342, 12.922], [5.728, 0.001, 9.537], [9.848, 2.943, 7.939], [9.446, 10.3, 8.177], [0.776, 8.929, 12.412], [4.066, 5.213, 5.76], [2.099, 2.41, 11.324], [5.896, 3.523, 7.793], [5.955, 1.586, 5.867], [10.474, 4.151, 5.65], [6.244, 3.152, 6.247], [1.408, 8.662, 8.0], [2.59, 8.597, 5.759], [10.284, 9.016, 6.038], [8.441, 7.936, 7.537], [7.834, 3.032, 10.933], [8.619, 1.668, 10.316], [6.064, 0.06, 6.481], [7.864, 3.404, 6.06], [1.165, 8.214, 6.467], [2.559, 4.74, 5.313], [1.379, 4.453, 7.816], [7.262, 10.035, 9.571], [6.046, 4.818, 17.356], [1.242, 4.994, 6.264], [0.971, 6.608, 6.296], [2.618, 6.737, 9.454], [8.295, 8.834, 15.71], [8.754, 0.086, 9.71], [4.95, 9.442, 10.498], [7.174, 3.98, 9.803], [9.262, 3.897, 6.725], [3.867, 6.323, 8.553], [3.288, 9.467, 12.659], [5.434, 0.229, 7.981], [4.122, 8.143, 6.166], [0.365, 7.634, 10.121], [6.134, 4.733, 8.854], [9.126, 5.378, 7.366], [7.634, 10.082, 6.324], [3.843, 5.244, 7.36], [3.686, 1.352, 17.586], [5.493, 6.882, 21.342], [5.492, 9.605, 21.148], [2.193, 5.681, 15.268], [8.992, 6.881, 21.34], [7.244, 4.395, 23.103], [0.251, 1.582, 17.728], [6.943, 0.337, 19.53], [8.995, 9.605, 21.149], [0.242, 1.954, 23.153], [8.992, 3.102, 22.73], [9.156, 4.19, 18.964], [8.113, 1.627, 16.142], [3.741, 4.396, 23.104], [8.99, 1.631, 21.34], [1.974, 9.423, 19.076], [3.742, 7.204, 23.155], [7.242, 1.954, 23.159], [8.986, 9.465, 18.992], [8.635, 0.84, 18.144], [0.289, 5.516, 19.453], [8.994, 8.351, 22.732], [0.243, 7.204, 23.155], [0.243, 9.646, 23.106], [2.493, 5.338, 13.07], [2.045, 4.051, 18.904], [6.898, 5.026, 13.985], [3.528, 7.06, 15.001], [7.261, 5.387, 19.505], [2.331, 7.668, 17.883], [0.301, 0.258, 19.412], [0.241, 4.396, 23.104], [1.993, 3.101, 22.73], [7.017, 6.501, 17.728], [4.828, -0.386, 17.378], [0.17, 8.284, 19.116], [7.242, 9.644, 23.106], [0.287, 3.003, 19.287], [8.979, 5.838, 17.53], [8.994, 4.355, 21.146], [10.029, 0.975, 15.906], [1.993, 9.604, 21.149], [5.493, 4.356, 21.147], [5.493, 1.631, 21.343], [9.151, 8.533, 14.402], [5.493, 3.102, 22.73], [7.242, 5.767, 21.63], [1.984, 2.553, 17.495], [9.236, 3.084, 17.249], [7.294, 8.294, 18.892], [1.993, 1.63, 21.341], [3.438, 4.116, 15.452], [3.742, 1.955, 23.156], [3.742, 0.515, 21.632], [5.879, 3.74, 18.967], [7.243, 7.203, 23.157], [1.992, 4.355, 21.147], [1.993, 8.351, 22.731], [1.665, 5.219, 17.32], [3.584, 5.644, 19.352], [0.242, 5.766, 21.629], [5.493, 8.352, 22.732], [0.241, 0.516, 21.63], [1.992, 6.882, 21.339], [3.742, 9.645, 23.107], [3.752, 8.279, 19.722], [1.944, 0.031, 17.356], [0.319, 6.77, 17.717], [5.076, 7.393, 17.859], [7.242, 0.516, 21.632], [3.742, 5.767, 21.629], [5.446, 9.338, 19.052], [1.288, 3.404, 12.259], [5.205, 3.376, 14.105], [4.228, 1.878, 15.732], [0.606, 4.644, 14.19], [9.077, 5.936, 14.511], [3.999, 3.022, 18.843], [5.105, 8.835, 15.369], [0.77, 9.401, 15.181], [4.81, 5.95, 13.179], [7.625, 2.728, 19.474], [4.27, 3.111, 15.135], [6.483, 1.923, 17.68], [1.46, 4.462, 13.143], [0.626, 6.995, 15.752], [6.604, 2.711, 11.945], [7.398, 1.478, 18.723], [6.564, 3.766, 14.291], [3.655, 0.307, 19.499]]}, "run_times": ["melt and quench of 2 cells with the learned potential PET-MAD, 64 runs (162 atoms): 2,868 to 6,389 s each on 4 vCPUs (AMD EPYC).", "r²SCAN relaxation, 128 runs (162 atoms): 114 to 1,656 s each on 16 vCPUs (AMD EPYC, Intel Xeon).", "HSE06 single point, 4 runs (162 atoms): 556 to 766 s each on 16 vCPUs (AMD EPYC, Intel Xeon)."]}